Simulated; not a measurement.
{"formula": "MgCoFe4O8", "space_group": "R3m", "property": "band gap", "method": {"name": "HSE06, without phonons or spin–orbit coupling", "program": "dft", "known_error": "In our tests on 44 magnetic insulators of 3d metals, HSE06 missed the measured gap, mostly an edge of absorption, by 0.7 eV on average, and was usually too wide."}, "notes": ["The least direct gap is taken within one spin.", "Coordinates of k are in the reciprocal axes of the conventional cell.", "The remaining notes are on the crystal's structure and ground state.", "r²SCAN+U can choose the wrong magnetic order, or give one to a crystal that really has none."], "structure": {"cell": {"a": 5.946, "c": 14.593}, "sites": [["Mg", "3a", 0, 0, 0], ["Co", "3a", 0, 0, 0.3772], ["Fe", "3a", 0, 0, 0.6217], ["Fe", "9b", 0.1691, 0.8309, 0.8318], ["O", "3a", 0, 0, 0.2417], ["O", "3a", 0, 0, 0.7538], ["O", "9b", 0.1545, 0.8455, 0.0888], ["O", "9b", 0.1745, 0.8255, 0.5783]], "relaxed_in": "r²SCAN+U (U = 2.3 eV on Co and 2.5 eV on Fe)", "starting_structure": "a calculated one from the Materials Project"}, "values": {"band_gap_eV": 2.08, "gap_type": "between opposite spins", "valence_top_at": "zone-boundary point k = (0, 0.5, 1)", "conduction_bottom_at": "Γ", "least_direct_gap_eV": 2.65, "least_direct_gap_at": "zone-boundary point k = (0, 0.5, 1)", "sizes_of_the_largest_moments_within_atomic_spheres_μB": {"Fe": 3.99, "Co": 2.44, "O": 0.29}}, "ground_state": {"method": "r²SCAN+U", "program": "dft", "energy_above_hull_meV_per_atom": 13, "band_gap_eV": 1.31, "magnetic_order": "ferrimagnetic"}, "notes_on_the_results": {"notes": ["The valence top is in the majority spin, and the conduction bottom in the other."]}, "run_times": {"this_property": ["HSE06 single point (14 atoms, 4×4×4 k-mesh, spin-polarised): 46 s on 16 vCPUs (AMD EPYC)."]}}